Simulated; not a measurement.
{"material": "amorphous SiO₂/largely crystalline HfO₂ with an oxide layer of 50% Sc and 50% Te", "family": "dipole layers between amorphous silica and largely crystalline hafnia", "design": {"dopant": "Sc", "codopant": "Te", "share": 50}, "added_cations_1e14_per_cm2": {"Sc": 3.63, "Te": 3.63}, "method": "Learned potentials made this structure. NEP89 quenched the two films, and PET-MAD relaxed them, and then, with every mass set to 25 u, melted the middle of the stack at 5000 K, held it at 3200 K for 4.5 ps, cooled it to 1400 K in 9 ps and then to 100 K, and relaxed it. r²SCAN at 500 eV (PAW, Γ point, dipole correction) then relaxed it for up to 12 steps, towards 0.12 eV/Å. Atoms tagged 0 stayed where the potentials put them, and those tagged 2 moved as one body. The undoped stacks' and crystalline oxides' values were calculated beforehand in the DFT code, with the same PAW files. A threshold shift is the vacuum step of a blank, which is the same stack with a layer of HfO₂, less this stack's.", "check_against_measurements": "This method missed its check: for six elements, differences between mean shifts were 0.32 V off, where 0.25 was allowed and predicting no change gives 0.44. That supports a large change's direction, and not its size. The other quantities are unchecked. Measured with Sc alone, in other stacks: −0.05 V for a whole film of its oxide, with fixed charge taken out (Adachi et al., ECS Transactions 11(4), 157, 2007). No measured shift was compared for Te.", "limits": "There is no silicon channel, gate metal or fixed charge, and the layer was put at the interface by hand. The potentials have no explicit long-range electrostatics. PET-MAD's energies favour large dipoles more than r²SCAN's do, so it probably exaggerates differences between layers. The slab's free faces can set its gap. The melt's height is fixed by an assumed volume for each oxide, which the added thickness mostly repeats.", "note": "This is one small glass. Its step scatters from glass to glass by 0.6 to 1.2 V, depending on the layer, so only the mean of many is a prediction. A state's shares are as the DFT code divides it among the atoms, and another division would give other shares.", "zero_of_the_shifts": "The blank only adds HfO₂ to HfO₂, which should shift nothing, yet its vacuum step lies 0.26 ± 0.05 V from that of the stack with no layer, for an unknown cause. So the zero of these shifts is unsure by about that much, and those from the blank were mostly more negative than the measured ones.", "threshold_shift_of_all_cells_V": {"mean": -0.511, "standard_error": 0.065, "cells": 126, "mean_from_the_stack_with_no_layer": -0.248}, "left_out_of_the_mean_because": "the gap was under 0.2 eV", "r2SCAN": {"vacuum_step_hafnia_less_silica_eV": -3.218, "slab_gap_eV": 0.035, "highest_filled_state_shares": {"Si": 0.04, "O": 0.96, "Hf": 0.0, "Sc": 0.0, "Te": 0.0}, "lowest_empty_state_shares": {"Si": 0.0, "O": 0.46, "Hf": 0.03, "Sc": 0.02, "Te": 0.48}, "threshold_shift_V": 1.678, "largest_force_left_eV_per_angstrom": 0.114, "dopants": {"Sc": {"effective_coordination_number": 4.69, "oxygen_bond_angstrom": 2.063, "share_of_its_oxygens_on_Si": 0.39, "share_of_its_oxygens_on_Hf": 0.44}, "Te": {"effective_coordination_number": 3.11, "oxygen_bond_angstrom": 1.904, "share_of_its_oxygens_on_Si": 0.33, "share_of_its_oxygens_on_Hf": 0.33}}, "Si_O_Si_bridges": 43, "oxygens_on_one_Si": 10, "O_O_bonds": 0}, "structure_from_the_learned_potentials": {"cell_angstrom": [10.5, 10.5, 30.0], "elements": "Si O Si O O O O Si Si Si O Si Si O O O O O Si O O O Si Si O O Si O O Si Si O Si O O O O O Si O O Si O O O O O Si Si O O O O Si Si O O O O O O Si Si O O O O Si O Si O O O Hf Hf O Hf Hf O Hf Hf O O O O O O O O O Hf Hf Hf O O O O O O O Hf Hf Hf Hf O O O O Hf O O O Hf O O Hf O O O O O Hf O O O O O Hf O O O O Hf O Hf Hf Hf Hf O O O O O Hf O Sc O O O O Te O O O Te O Te O O O Sc Sc O Te Sc O", "tags": "1111100100001101100111010101011000010011100001010010110000011100101110112221112112112111112221111212111212121111121222121121221211121111121112211111111111111111111111", "positions_angstrom": [[6.467, 6.893, 9.822], [7.344, 6.456, 13.898], [0.522, 3.595, 10.612], [3.575, 0.25, 14.498], [7.156, 0.596, 9.725], [4.228, 0.771, 6.164], [3.615, 0.023, 8.519], [0.611, 6.439, 10.202], [8.544, 1.323, 6.28], [1.654, 8.799, 6.784], [7.317, 7.693, 6.261], [6.32, 3.353, 6.316], [7.646, 7.338, 12.536], [6.07, 2.738, 11.032], [10.498, 6.438, 8.705], [9.945, 10.233, 12.458], [7.389, 6.503, 11.159], [3.289, 8.769, 6.615], [4.272, 9.977, 7.134], [6.171, 8.484, 10.046], [1.672, 0.85, 12.867], [9.181, 7.801, 12.884], [1.027, 1.058, 5.996], [4.663, 3.411, 11.5], [3.034, 5.487, 8.181], [1.626, 3.15, 11.695], [7.544, 6.204, 6.904], [0.15, 7.861, 10.834], [8.376, 9.32, 8.144], [4.02, 7.571, 15.576], [6.598, 1.225, 11.076], [3.107, 3.1, 7.29], [0.102, 6.146, 7.126], [7.594, 2.522, 5.732], [7.888, 10.376, 5.864], [7.943, 1.205, 12.043], [9.104, 5.886, 6.597], [1.35, 9.315, 8.326], [2.325, 1.675, 11.646], [9.701, 0.058, 10.114], [9.898, 2.436, 10.984], [2.081, 4.222, 7.826], [1.308, 1.248, 7.601], [0.946, 4.78, 6.818], [2.177, 1.953, 5.217], [2.28, 6.339, 10.504], [8.712, 1.345, 7.924], [5.541, 9.045, 11.466], [7.343, 9.203, 6.864], [6.665, 4.953, 6.324], [5.494, 0.153, 11.552], [1.139, 9.95, 5.737], [4.126, 8.405, 11.824], [3.56, 5.574, 9.712], [8.544, 0.18, 9.048], [5.803, 9.532, 7.256], [6.145, 2.661, 7.795], [0.892, 7.412, 6.476], [7.179, 6.339, 8.483], [7.305, 3.653, 14.251], [1.208, 3.69, 9.143], [9.441, 0.932, 11.46], [2.012, 0.276, 8.712], [4.918, 3.121, 5.479], [1.356, 8.662, 12.908], [10.025, 1.533, 5.635], [1.943, 0.898, 10.242], [10.378, 8.671, 12.202], [3.814, 4.083, 10.285], [3.613, 2.255, 5.99], [4.964, 6.299, 9.882], [6.697, 8.628, 12.565], [2.069, 9.589, 22.934], [9.075, 7.918, 24.064], [0.336, 5.481, 22.456], [9.929, 4.537, 14.687], [9.081, 2.585, 21.853], [9.081, 2.192, 17.802], [9.084, 4.492, 22.961], [3.805, 5.79, 18.452], [5.573, 7.889, 20.36], [7.326, 6.673, 24.192], [1.991, 2.265, 16.02], [7.336, 1.036, 21.681], [5.573, 1.526, 23.638], [0.331, 8.732, 20.74], [7.334, 8.776, 20.737], [7.702, 8.675, 15.989], [0.173, 6.095, 20.446], [5.599, 6.982, 18.585], [3.816, 0.19, 23.471], [7.317, 0.19, 23.483], [5.572, 7.926, 24.058], [3.941, 9.008, 20.711], [3.84, 3.602, 21.405], [7.022, 5.901, 16.411], [1.606, 5.911, 13.601], [3.827, 9.112, 24.774], [5.282, 4.4, 18.462], [9.076, 1.522, 23.654], [0.301, 0.133, 19.782], [1.778, 2.527, 17.976], [3.85, 0.407, 19.678], [3.836, 5.485, 22.454], [3.835, 6.353, 20.489], [2.074, 1.526, 23.636], [7.332, 6.159, 20.444], [2.064, 7.019, 22.257], [7.07, 5.498, 18.473], [3.847, 1.055, 21.628], [9.026, 6.56, 18.445], [3.765, 1.69, 17.871], [2.089, 2.612, 21.852], [5.586, 4.498, 22.951], [9.077, 1.673, 19.896], [0.314, 0.188, 23.481], [5.566, 7.018, 22.252], [3.825, 6.671, 24.195], [2.09, 1.808, 19.9], [0.321, 9.108, 24.783], [4.61, 3.638, 15.444], [7.415, 0.172, 19.831], [7.315, 9.111, 24.783], [4.572, 6.754, 14.255], [2.085, 4.496, 22.953], [0.326, 6.667, 24.201], [7.341, 3.571, 21.414], [7.34, 5.482, 22.454], [0.331, 3.547, 21.435], [5.641, 9.795, 18.981], [2.008, 7.018, 18.699], [5.574, 9.591, 22.922], [3.928, 1.849, 15.694], [7.655, 3.608, 18.082], [0.472, 5.649, 18.431], [9.088, 7.699, 20.262], [5.584, 2.61, 21.842], [2.071, 7.921, 24.063], [10.46, 3.718, 17.998], [9.067, 2.036, 15.78], [0.331, 0.986, 21.652], [9.078, 7.015, 22.256], [9.069, 9.585, 22.937], [2.184, 7.999, 20.404], [5.647, 1.748, 19.867], [5.882, 2.463, 17.975], [3.597, 6.374, 16.571], [7.482, 0.908, 17.942], [9.098, 9.584, 19.24], [10.482, 5.102, 10.933], [8.972, 2.923, 14.146], [2.711, 8.256, 14.81], [4.863, 8.709, 16.273], [2.128, 9.828, 19.272], [1.843, 10.058, 14.337], [3.839, 2.081, 11.98], [1.32, 4.937, 15.141], [2.294, 4.45, 18.424], [0.616, 6.15, 16.412], [4.876, 4.517, 12.633], [3.046, 7.212, 12.914], [6.272, 9.857, 16.889], [0.31, 1.072, 17.956], [8.326, 6.983, 15.575], [5.66, 4.913, 14.378], [5.697, 1.149, 16.281]]}, "structure_after_r2SCAN": {"cell_angstrom": [10.5, 10.5, 30.0], "elements": "Si O Si O O O O Si Si Si O Si Si O O O O O Si O O O Si Si O O Si O O Si Si O Si O O O O O Si O O Si O O O O O Si Si O O O O Si Si O O O O O O Si Si O O O O Si O Si O O O Hf Hf O Hf Hf O Hf Hf O O O O O O O O O Hf Hf Hf O O O O O O O Hf Hf Hf Hf O O O O Hf O O O Hf O O Hf O O O O O Hf O O O O O Hf O O O O Hf O Hf Hf Hf Hf O O O O O Hf O Sc O O O O Te O O O Te O Te O O O Sc Sc O Te Sc O", "tags": "1111100100001101100111010101011000010011100001010010110000011100101110112221112112112111112221111212111212121111121222121121221211121111121112211111111111111111111111", "positions_angstrom": [[6.52, 6.861, 9.855], [7.579, 6.26, 13.907], [0.59, 3.568, 10.645], [3.892, 0.006, 14.387], [7.167, 0.543, 9.762], [4.228, 0.771, 6.164], [3.615, 0.023, 8.519], [0.671, 6.404, 10.186], [8.544, 1.323, 6.28], [1.654, 8.799, 6.784], [7.317, 7.693, 6.261], [6.32, 3.353, 6.316], [7.769, 7.233, 12.569], [6.185, 2.675, 11.07], [10.498, 6.438, 8.705], [10.136, 10.202, 12.43], [7.468, 6.436, 11.178], [3.289, 8.769, 6.615], [4.272, 9.977, 7.134], [6.252, 8.444, 10.162], [1.89, 0.776, 12.935], [9.297, 7.77, 12.884], [1.027, 1.058, 5.996], [4.748, 3.346, 11.405], [3.034, 5.487, 8.181], [1.69, 3.094, 11.739], [7.544, 6.204, 6.904], [0.27, 7.834, 10.845], [8.376, 9.32, 8.144], [4.274, 7.38, 15.575], [6.682, 1.153, 11.139], [3.107, 3.1, 7.29], [0.102, 6.146, 7.126], [7.594, 2.522, 5.732], [7.888, 10.376, 5.864], [8.051, 1.109, 12.068], [9.104, 5.886, 6.597], [1.35, 9.315, 8.326], [2.397, 1.614, 11.642], [9.726, 0.028, 10.086], [9.972, 2.401, 11.024], [2.081, 4.222, 7.826], [1.308, 1.248, 7.601], [0.946, 4.78, 6.818], [2.177, 1.953, 5.217], [2.338, 6.281, 10.498], [8.712, 1.345, 7.924], [5.639, 8.972, 11.598], [7.343, 9.203, 6.864], [6.665, 4.953, 6.324], [5.633, 0.08, 11.722], [1.139, 9.95, 5.737], [4.204, 8.363, 11.94], [3.618, 5.541, 9.686], [8.544, 0.18, 9.048], [5.803, 9.532, 7.256], [6.145, 2.661, 7.795], [0.892, 7.412, 6.476], [7.179, 6.339, 8.483], [7.461, 3.418, 14.355], [1.254, 3.676, 9.171], [9.537, 0.877, 11.445], [2.012, 0.276, 8.712], [4.918, 3.121, 5.479], [1.49, 8.558, 12.976], [10.025, 1.533, 5.635], [1.924, 0.852, 10.265], [10.525, 8.626, 12.221], [3.898, 4.038, 10.212], [3.613, 2.255, 5.99], [4.999, 6.296, 9.927], [6.765, 8.474, 12.7], [2.534, 9.009, 22.99], [9.54, 7.338, 24.12], [0.801, 4.901, 22.512], [10.093, 4.297, 14.539], [9.546, 2.01, 21.92], [9.535, 1.725, 17.893], [9.549, 3.911, 23.018], [4.266, 5.367, 18.395], [6.032, 7.326, 20.429], [7.79, 6.092, 24.248], [2.411, 1.806, 16.119], [7.785, 0.451, 21.738], [6.038, 0.945, 23.695], [0.791, 8.187, 20.803], [7.785, 8.235, 20.787], [8.06, 8.311, 15.998], [0.67, 5.536, 20.52], [6.07, 6.505, 18.624], [4.281, -0.39, 23.527], [7.782, -0.391, 23.539], [6.037, 7.346, 24.114], [4.413, 8.458, 20.76], [4.303, 3.03, 21.477], [7.607, 5.53, 16.461], [1.775, 5.75, 13.651], [4.292, 8.532, 24.83], [5.735, 3.958, 18.274], [9.54, 0.941, 23.711], [0.758, -0.404, 19.822], [2.249, 2.038, 18.069], [4.313, -0.129, 19.713], [4.301, 4.904, 22.511], [4.307, 5.794, 20.508], [2.539, 0.945, 23.693], [7.767, 5.6, 20.494], [2.529, 6.439, 22.314], [7.564, 5.043, 18.469], [4.304, 0.477, 21.689], [9.514, 6.063, 18.551], [4.216, 1.18, 17.939], [2.555, 2.034, 21.925], [6.051, 3.918, 23.008], [9.527, 1.12, 19.973], [0.78, -0.393, 23.538], [6.031, 6.438, 22.308], [4.29, 6.09, 24.251], [2.54, 1.267, 19.973], [0.786, 8.527, 24.839], [4.745, 3.307, 15.198], [7.87, -0.371, 19.864], [7.78, 8.53, 24.839], [4.775, 6.562, 14.238], [2.55, 3.915, 23.009], [0.791, 6.087, 24.257], [7.805, 2.994, 21.502], [7.805, 4.902, 22.51], [0.796, 2.968, 21.517], [6.091, 9.314, 19.003], [2.45, 6.52, 18.748], [6.039, 9.01, 22.978], [4.341, 1.49, 15.684], [8.12, 3.126, 18.316], [0.943, 5.124, 18.472], [9.555, 7.158, 20.332], [6.049, 2.034, 21.915], [2.536, 7.341, 24.119], [10.93, 3.187, 18.226], [9.377, 1.919, 15.888], [0.795, 0.409, 21.714], [9.543, 6.434, 22.312], [9.534, 9.005, 22.993], [2.643, 7.45, 20.471], [6.097, 1.238, 19.947], [6.334, 2.009, 18.077], [4.023, 6.157, 16.606], [7.942, 0.416, 17.981], [9.556, 9.045, 19.299], [10.556, 5.082, 10.96], [9.107, 2.666, 14.198], [2.933, 8.072, 14.861], [5.146, 8.529, 16.24], [2.586, 9.291, 19.347], [2.113, 9.933, 14.344], [3.922, 2.017, 11.859], [1.556, 4.47, 14.939], [2.795, 3.97, 18.398], [1.002, 5.472, 16.442], [4.951, 4.458, 12.546], [3.208, 7.043, 12.947], [6.67, 9.519, 16.871], [0.746, 0.572, 18.014], [8.725, 6.668, 15.482], [5.792, 4.684, 14.276], [6.152, 0.894, 16.308]]}, "run_times": ["melt and quench of 2 cells with the learned potential PET-MAD, 64 runs (166 atoms): 2,055 to 4,814 s each on 4 vCPUs (AMD EPYC, Intel Xeon).", "r²SCAN relaxation, 128 runs (166 atoms): 116 to 928 s each on 16 vCPUs (AMD EPYC, Intel Xeon).", "HSE06 single point, 4 runs (166 atoms): 445 to 542 s each on 16 vCPUs (AMD EPYC)."]}